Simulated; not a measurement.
{"formula": "ZnAl2O4", "space_group": "Fd-3m", "property": "relaxed structure and ground state", "method": {"name": "PBE+D3", "program": "dft", "in_general": "The crystal is relaxed with density functional theory in a plane-wave PAW code, using PBE+D3, with spin. That is PBE, a GGA functional, with the D3(BJ) correction for dispersion forces. DFT starts from a learned potential's guess (PET-MAD or PET-OMat) where that lies near the starting structure, and from the starting structure too where the guess goes far. A few collinear magnetic orders are tried wherever a moment survives, and the relaxation keeps the starting symmetry unless such an order lowers it. All this is at 0 K, for perfectly ordered crystals, without zero-point energy, spin–orbit coupling or a Hubbard U."}, "values": {"volume_Å3_per_atom": 9.55, "density_g_per_cm3": 4.55, "formation_energy_eV_per_atom": -2.664, "band_gap_eV": 4.01, "least_direct_gap_eV": 4.01, "magnetic_order": "none"}, "structure": {"origin_choice": 2, "cell": {"a": 8.118}, "sites": [["Zn", "8a", 0.125, 0.125, 0.125], ["Al", "16d", 0.5, 0.5, 0.5], ["O", "32e", 0.2641, 0.2641, 0.2641]], "relaxed_in": "PBE+D3", "starting_structure": "a measured one from the Crystallography Open Database", "before_relaxation": {"space_group": "Fd-3m", "origin_choice": 2, "cell": {"a": 8.085}, "sites": [["Zn", "8a", 0.125, 0.125, 0.125], ["Al", "16d", 0.5, 0.5, 0.5], ["O", "32e", 0.2644, 0.2644, 0.2644]]}}, "measured": ["Measured at an unlisted temperature: a = 8.085 Å (Popovic et al., American Mineralogist, 2009; COD 9013642). The relaxed volume is 1.2% larger. In the measured cell, the relaxed fractional coordinates put every atom within 0.01 Å of its measured place."], "notes_on_the_results": {"notes": ["Relaxed ZnAl₂O₄: space group Fd-3m, 14 atoms in the primitive cell, 9.55 Å³ per atom, 4.55 g/cm³", "Neighbours: Zn has 4 O at 1.96 Å [ZnO₄ tetrahedron]. Al has 6 O at 1.92 Å [AlO₆ octahedron, angles 83 to 97°]. O has 3 Al at 1.92 Å and 1 Zn at 1.96 Å. The shortest Al–Al distance is 2.87 Å, Zn–Al 3.37 Å and Zn–Zn 3.52 Å.", "Formation energy: −2.664 eV per atom, from hcp Zn (space group P6_3/mmc), fcc Al (space group Fm-3m) and O₂ molecules.", "Magnetism: no moments survive from a start with parallel spins.", "Band gap (PBE+D3): 4.01 eV, direct, at Γ."]}, "run_times": {"this_calculation": ["PBE+D3 single point, 2 runs (14 atoms): 2 s (7×7×7 k-mesh) and 3 s (4×4×4 k-mesh, spin-polarised) on 4 vCPUs (Intel Xeon).", "PBE+D3 relaxation (14 atoms, 4×4×4 k-mesh, 5 steps): 5 s on 4 vCPUs (Intel Xeon).", "PBE+D3 single point with band energies, 3 runs (14 atoms, 4×4×4 k-mesh): from 2 s (bands at 11 k-points) to 5 s (bands at 9 k-points) on 4 vCPUs (Intel Xeon), summing to 10 s.", "s-dftd3, D3 dispersion energies at several volumes (14 atoms): 1 s on 4 vCPUs (AMD EPYC).", "Together these used 84 vCPU-seconds."]}}